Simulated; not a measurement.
{"formula": "Pd5PtCu6", "space_group": "C2/m", "property": "optical response and colour of a metal", "method": {"name": "r²SCAN", "program": "dft", "known_error": "In our tests on 21 metals, its reflectance near 633 nm missed the measured one by 4 percentage points in the median, but by 19 to 28 in copper, TiN and AuAl₂, and in an earlier test by 38 in VN."}, "notes": ["The spectrum is that of independent particles, without local fields or spin–orbit coupling. The free electrons' damping isn't calculated, but taken as 0.1 eV. The transitions between bands are smeared by 0.1 eV, and their lifetimes, which would smooth peaks and dips, are left out.", "A reflectance is a flat surface's at normal incidence, and the colour is that of its mirror reflection in daylight. They and ε are means over polarisations. The film is free-standing and has that mean ε, and the sunlight is AM1.5G. The sphere is far smaller than the wavelength, and a value for a range is a mean over photon energy.", "r²SCAN puts the filled d bands of Cu too high, so any transitions from them begin too low, in a true metal by some tenths of an eV.", "The lowest plasmon is taken as the first energy at which ε₁ rises through zero with an ε₂ under 2, or under 5 if that zero is sharp."], "caution": "The crystal's structure or ground state is in some doubt; see the notes after the results.", "structure": {"cell": {"a": 4.691, "b": 8.125, "c": 8.586, "beta": 100.53}, "sites": [["Pd", "2a", 0, 0, 0], ["Pd", "4g", 0, 0.3331, 0], ["Pd", "4h", 0, 0.1667, 0.5], ["Pt", "2d", 0, 0.5, 0.5], ["Cu", "4i", 0.2527, 0, 0.7506], ["Cu", "8j", 0.2493, 0.3344, 0.7506]], "relaxed_in": "r²SCAN", "starting_structure": "a calculated one from the Alexandria database"}, "values": {"unscreened_plasma_energy_of_free_electrons_eV": 6.27, "least_unscreened_plasma_energy_over_polarisations_eV": 5.45, "polarisation_of_plasmon_and_onset": "in the direction in which the crystal conducts best", "lowest_plasmon_eV": null, "interband_onset_eV": null, "reflectance_percent": {"450 nm": 58, "550 nm": 64, "633 nm": 67, "650 nm": 67}, "permittivity_at_633_nm": {"ε1": -11, "ε2": 18}, "interband_ε2": {"0.5 eV": 42, "0.75 eV": 37, "1 eV": 31, "1.25 eV": 26, "1.5 eV": 23, "2 eV": 17, "3 eV": 10, "5 eV": 5.1}, "plasmonic_quality_−ε1/ε2_at_633_nm": 0.64, "colour_CIELAB": {"L*": 84, "a*": 0, "b*": 5, "C*": 5}, "sunlight_absorbed_by_an_opaque_piece_percent": 30, "daylight_through_a_10_nm_film_percent": 26, "width_of_hyperbolic_range_eV": 0.0, "absorption_of_a_small_sphere_in_water_um2_per_um3": {"400 to 700 nm": 19, "700 to 1350 nm": 4.1}, "mean_interband_ε2_from_800_to_2500_nm": 31}, "ground_state": {"method": "r²SCAN", "program": "dft", "energy_above_hull_meV_per_atom": 33, "magnetic_order": "none"}, "notes_on_the_results": {"notes": ["The free electrons' plasma energy is 6.27 eV (6.7 along b, 6.6 along a and 5.5 perpendicular to the ab plane). The plasmon is given for light polarised in the direction in which the crystal conducts best. That polarisation's ε₁ first rises through zero at 7.77 eV, but with an ε₂ of 2.7 that is too damped to count as a plasmon. With such a loss a zero counts only if its width is under a fifth of its energy, and this one's width is 4.81 eV. That polarisation has no plasmon up to 24 eV.", "For light polarised in the direction in which the crystal conducts best, the ε₂ of the transitions between bands is already over 1 at 0.3 eV, the lowest energy that is looked at, so no onset is given.", "The absorption of a small sphere of it in water has no strong, clear peak between 0.5 and 5 eV, but rises to 89 μm² per μm³ by 5 eV. The sphere's plasmon needs ε₁ near −3.5 and a small ε₂.", "The remaining notes are on the crystal's structure and ground state.", "Another structure of this formula, one from Alexandria in space group Cmmm, lies 28 meV per atom below the crystal."]}, "run_times": {"this_property": ["r²SCAN single point with independent-particle optics (12 atoms, 405 k-points, 195 bands, k·p interpolation between the k-points): 2.3 min on 16 vCPUs (Intel Xeon)."]}}